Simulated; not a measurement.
{"formula": "AgAlS2", "space_group": "I-42d", "property": "relaxed structure and ground state", "method": {"name": "vdW-DF3-opt2", "program": "VASP 6.6.1", "in_general": "The crystal is relaxed with density functional theory in VASP, a plane-wave PAW code, using vdW-DF3-opt2, a nonlocal van der Waals functional, with spin. DFT starts from a learned potential's guess (PET-MAD or PET-OMat) where that lies near the starting structure, and from the starting structure too where the guess goes far. A few collinear magnetic orders are tried wherever a moment survives, and the relaxation keeps the starting symmetry unless such an order lowers it. All this is at 0 K, for perfectly ordered crystals, without zero-point energy, spin–orbit coupling or a Hubbard U. VASP gives the energies, forces and stresses, and our own optimiser moves the atoms and the cell, with the stress corrected for the finite cutoff."}, "values": {"volume_Å3_per_atom": 21.11, "density_g_per_cm3": 3.91, "formation_energy_eV_per_atom": -0.81, "band_gap_eV": 1.85, "least_direct_gap_eV": 1.85, "magnetic_order": "none"}, "structure": {"cell": {"a": 5.704, "c": 10.382}, "sites": [["Ag", "4a", 0, 0, 0], ["Al", "4b", 0, 0, 0.5], ["S", "8d", 0.2915, 0.25, 0.125]], "relaxed_in": "vdW-DF3-opt2", "starting_structure": "a measured one from the Crystallography Open Database", "before_relaxation": {"space_group": "I-42d", "cell": {"a": 5.695, "c": 10.26}, "sites": [["Ag", "4a", 0, 0, 0], ["Al", "4b", 0, 0, 0.5], ["S", "8d", 0.3, 0.25, 0.125]]}}, "measured": ["Measured at an unlisted temperature: a = 5.695 Å and c = 10.260 Å (Hahn et al., Zeitschrift für anorganische und allgemeine Chemie, 1953; COD 1509153). The relaxed volume is 1.5% larger. In the measured cell, the relaxed fractional coordinates put every atom within 0.05 Å of its measured place."], "notes_on_the_results": {"notes": ["Relaxed AgAlS₂: space group I-42d, 8 atoms in the primitive cell, 21.11 Å³ per atom, 3.91 g/cm³", "Neighbours: Ag has 4 S at 2.55 Å [AgS₄ tetrahedron, angles 105 to 119°]. Al has 4 S at 2.27 Å [AlS₄ tetrahedron]. S has 2 Al at 2.27 Å (117° apart) and 2 Ag at 2.55 Å. The shortest Ag–Ag distance is 3.86 Å, Ag–Al 3.86 Å and Al–Al 3.86 Å.", "Formation energy: −0.810 eV per atom, from fcc Ag (space group Fm-3m), fcc Al (space group Fm-3m) and orthorhombic S₈ (space group Fddd).", "Magnetism: no moments survive from a start with parallel spins.", "Band gap (vdW-DF3-opt2): 1.85 eV, direct, at Γ."]}, "run_times": {"this_calculation": ["VASP, vdW-DF3-opt2 single point, 2 runs (8 atoms): 27 s (32 k-points, spin-polarised, light settings) and 46 s (147 k-points) on 16 vCPUs (Intel Xeon).", "The learned potential PET-OMat, finite-difference Hessian to precondition DFT's relaxation (8 atoms): 12 s on 4 vCPUs (AMD EPYC).", "VASP, vdW-DF3-opt2 relaxation (8 atoms, 32 k-points, 3 steps): 85 s on 16 vCPUs (AMD EPYC).", "VASP, vdW-DF3-opt2 single point with band energies (8 atoms, 75 k-points, bands at 41 k-points): 57 s on 16 vCPUs (AMD EPYC).", "Together these used 58 vCPU-minutes."]}}